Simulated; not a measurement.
{"formula": "Ta5W4Mn", "space_group": "P4/mmm", "property": "Bader charges", "method": {"name": "r²SCAN, with Bader's analysis of the density", "program": "our DFT code", "known_error": "In our tests on over 100 crystals, our DFT code's and VASP's mean charges of an element differed by 0.01 e in the median, and by about 0.3 e at most, in perchlorates, where our DFT code's match a calculation with all the electrons."}, "notes": ["Sites are numbered by element in the order of the structure's list, and are given only where an element's atoms differ by 0.05 e or more.", "A Bader charge is not an oxidation state: in a salt it's usually smaller, and in an alloy it also counts how the atoms share the space.", "Our own script averages the atoms' charges, and gives any maximum of the density on a bond between two like atoms of a non-metal or metalloid to those atoms.", "Electrons between the atoms, as in an electride, count as an atom's unless the density has a maximum there.", "The values leave out spin–orbit coupling."], "structure": {"cell": {"a": 3.192, "c": 16.004}, "sites": [["Ta", "1a", 0, 0, 0], ["Ta", "2g", 0, 0, 0.2039], ["Ta", "2g", 0, 0, 0.4066], ["W", "2h", 0.5, 0.5, 0.1016], ["W", "2h", 0.5, 0.5, 0.3048], ["Mn", "1d", 0.5, 0.5, 0.5]], "relaxed_in": "r²SCAN", "starting_structure": "a calculated one from the Alexandria database"}, "values": {"mean_charges_e": {"Ta": 0.7, "W": -0.71, "Mn": -0.63}, "charges_of_unlike_sites_e": {"W1": -0.68, "W2": -0.74}, "mean_basin_volumes_Å3": {"Ta": 14.7, "W": 18.7, "Mn": 14.5}}, "ground_state": {"method": "r²SCAN", "program": "our DFT code", "energy_above_hull_meV_per_atom": 30, "magnetic_order": "none"}, "run_times": {"this_property": ["Our DFT code, r²SCAN single point with Bader charges (10 atoms, 512 k-points): 62 s on 4 vCPUs (AMD EPYC)."]}}